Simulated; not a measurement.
{"subject": "Segregation of Ag to the coincidence interface of Mo(110) with TiN(001)", "series": ["Guests at the coincidence interface of Mo(110) with TiN(001), in which the guest changes", "Ag at the interfaces of Mo (bcc), in which the other material or the faces that meet changes"], "method": "Plane-wave PAW r²SCAN, at a cutoff of 510 eV, with no spin–orbit coupling, zero-point energy or entropy. The periodic cell has 150 sites and one guest for every 0.84 nm² of the interface, 8.2 Å from its images. Its size is fixed, and its second interface, whose atoms are held, is 13.4 Å away across the Mo. The learned potential PET-MAD proposed forms at the interface from 26 starts. r²SCAN relaxed 7 of those forms, mostly the likeliest to be lowest. The perfect crystal, in a cell of 128 sites, was searched likewise. The starts had the guest both on sites and in holes, and an atom that it replaces goes to the perfect crystal. A guest beside a vacancy wasn't tried, and a large one may lie lower there. Nor was it tried on the sites of the TiN or inside that, where it may lie lower. Relaxations ran to 0.015 eV/Å, looser than the program's default, on 5 k-points with a Gaussian smearing of 0.25 eV. Each energy is a single point on 30 k-points, at a smearing of 0.15 eV, with a search for lower electronic states, extrapolated to no smearing. In those the program solves a few k-points and interpolates to the rest, which isn't its default, and the search's trials take a coarser mesh. The other cells' meshes are about as dense. The other methods are such single points on r²SCAN's lowest structures, scaled to their own volume of Mo: PBEsol (480 eV, lengths × 0.9932) and RPBE (480 eV, lengths × 1.008). Neighbours are an element's atoms up to 1.25 times as far as its nearest. A segregation energy is a form's energy less that of the guest's lowest form in the perfect crystal, so a negative one means that the interface binds it. Whether the guest would dissolve or precipitate isn't tested.", "known_errors": "In our tests on 6 cases at interfaces, twice the area moved the lowest segregation energy by 0.04 eV on average (8% of the mean size, and at most 0.11 eV), and the change in the work of separation by 0.07 eV on average (8% of the mean size, and at most 0.18 eV). Harder searches on other potentials found a form over 0.05 eV lower, in the bulk or at the interface, in none of 20 random cases, and on the faces in 4 of 20. None of those tests had a compound wire or SiO2. ", "lab_check": "Too few measurements could be compared to pass or fail our segregation energies at interfaces. Against the only one, a loosely measured enthalpy at Al's interface with Al₂O₃, r²SCAN bound the guest too weakly, by 57% of the measured size.", "clean_interface": {"method": "r²SCAN", "surface_cells_of_wire_and_partner": [12, 10], "angle_between_their_shortest_lattice_vectors_deg": 26.2, "wire_strain_percent": 0, "partner_principal_strains_percent": [-1.9, -4.1], "wire_thickness_A": 13.4, "partner_thickness_A": 8.8, "wire_atoms_in_a_full_layer": 12, "wire_atoms_added_at_the_interface": -2, "wires_outer_layers": [{"atoms": 10, "spacing_from_the_partners_first_layer_A": 2.15}], "pairs_across_the_interface": {"Mo-N": {"shortest_A": 2.19, "within_2.7_A": {"pairs_per_nm2": 11.9, "mean_A": 2.21}}, "Mo-Ti": {"shortest_A": 2.7, "within_3.77_A": {"pairs_per_nm2": 47.5, "mean_A": 2.96}}}, "parted_face": "The faces keep the interface's own arrangement or number of atoms, so they aren't both perfect.", "work_of_adhesion_against_a_perfect_face_J_m2": 2.2, "work_of_parting_one_layer_within_the_wire_J_m2": 5.0, "found_by": "learned potentials' searches over translations and the number of the wire's atoms, with the lowest forms relaxed in r²SCAN. The orientation and termination were chosen, and the interface was kept sharp."}, "in_the_perfect_crystal": [{"form": "in place of Mo", "r²SCAN": {"site_without_the_guest": {"neighbours": "14 Mo at a mean 2.91 Å", "Voronoi_volume_A3": 15.6}, "guest_to_neighbours_A": {"Mo": [2.79, 2.79, 2.79, 2.79, 2.79, 2.79, 2.79, 2.79, 3.11, 3.11, 3.12, 3.12, 3.12, 3.12]}, "guest_Voronoi_volume_A3": 16.3, "largest_move_of_the_host_A": 0.06, "guest_Bader_charge_e": -0.61}}], "at_the_interface": [{"form": "in place of Mo, 1.1 Å from the plane", "such_places_per_nm2": 2.37, "r²SCAN": {"site_without_the_guest": {"neighbours": "1 N at a mean 2.19 Å, 7 Mo at a mean 2.89 Å and 4 Ti at a mean 2.94 Å", "Voronoi_volume_A3": 16.6}, "guest_to_neighbours_A": {"N": [2.27], "Mo": [2.68, 2.83, 2.87, 2.9, 3.07, 3.08, 3.31], "Ti": [2.83, 2.9, 3.06, 3.11]}, "guest_Voronoi_volume_A3": 18.0, "largest_move_of_the_host_A": 0.16, "guest_Bader_charge_e": -0.49, "segregation_energy_eV": -1.1}}, {"form": "in place of Mo, 1.1 Å from the plane (the roomiest site)", "such_places_per_nm2": 2.37, "r²SCAN": {"site_without_the_guest": {"Voronoi_volume_A3": 17.2}, "guest_to_neighbours_A": {"N": [2.29], "Mo": [2.74, 2.79, 2.83, 2.96, 3.1, 3.17, 3.26], "Ti": [2.84, 2.88, 3.09, 3.13]}, "guest_Voronoi_volume_A3": 18.2, "largest_move_of_the_host_A": 0.11, "guest_Bader_charge_e": -0.47, "segregation_energy_eV": -0.97}}, {"form": "in place of Mo, 1.1 Å from the plane", "such_places_per_nm2": 2.37, "r²SCAN": {"site_without_the_guest": {"neighbours": "1 N at a mean 2.23 Å, 7 Mo at a mean 2.92 Å and 4 Ti at a mean 2.98 Å", "Voronoi_volume_A3": 16.9}, "guest_to_neighbours_A": {"N": [2.36], "Mo": [2.65, 2.84, 2.97, 3.01, 3.12, 3.13, 3.14, 3.21], "Ti": [2.83, 2.85, 3.23, 3.29]}, "guest_Voronoi_volume_A3": 18.0, "largest_move_of_the_host_A": 0.15, "guest_Bader_charge_e": -0.43, "segregation_energy_eV": -0.89}}, {"form": "in place of Mo, 1.0 Å from the plane", "such_places_per_nm2": 2.37, "r²SCAN": {"site_without_the_guest": {"neighbours": "1 N at a mean 2.22 Å, 7 Mo at a mean 2.87 Å and 4 Ti at a mean 2.95 Å", "Voronoi_volume_A3": 16.0}, "guest_to_neighbours_A": {"N": [2.43], "Mo": [2.58, 2.8, 2.94, 3.0, 3.01, 3.03, 3.04], "Ti": [2.73, 2.9, 3.2, 3.38]}, "guest_Voronoi_volume_A3": 17.1, "largest_move_of_the_host_A": 0.17, "guest_Bader_charge_e": -0.5, "segregation_energy_eV": -0.86}}, {"form": "in place of Mo, 1.0 Å from the plane", "such_places_per_nm2": 2.37, "r²SCAN": {"site_without_the_guest": {"neighbours": "1 N at a mean 2.20 Å, 6 Mo at a mean 2.77 Å and 4 Ti at a mean 2.95 Å", "Voronoi_volume_A3": 15.9}, "guest_to_neighbours_A": {"N": [2.28], "Mo": [2.61, 2.85, 2.88, 2.96, 3.02, 3.08, 3.18], "Ti": [2.83, 2.88, 3.04, 3.09]}, "guest_Voronoi_volume_A3": 17.6, "largest_move_of_the_host_A": 0.52, "guest_Bader_charge_e": -0.52, "segregation_energy_eV": -0.76}}, {"form": "interstitial, 1.5 Å from the plane", "such_places_per_nm2": 1.19, "r²SCAN": {"nearest_site_of_the_clean_cell_A": 2.11, "guest_to_neighbours_A": {"Mo": [2.6, 2.6, 2.62, 2.62, 2.67, 2.67, 2.83, 2.84], "Ti": [2.6], "N": [3.28, 3.29, 3.31, 3.31]}, "guest_Voronoi_volume_A3": 15.2, "largest_move_of_the_host_A": 0.54, "guest_Bader_charge_e": -0.95, "segregation_energy_eV": -0.27}}, {"form": "in place of Mo, 3.3 Å from the plane (the tightest site)", "such_places_per_nm2": 2.37, "r²SCAN": {"site_without_the_guest": {"neighbours": "12 Mo at a mean 2.86 Å", "Voronoi_volume_A3": 15.7}, "guest_to_neighbours_A": {"Mo": [2.64, 2.68, 2.72, 2.73, 2.76, 2.81, 2.84, 2.95, 3.04, 3.06, 3.08, 3.09]}, "guest_Voronoi_volume_A3": 16.2, "largest_move_of_the_host_A": 0.2, "guest_Bader_charge_e": -0.71, "segregation_energy_eV": -0.25}}], "lowest_form": {"segregation_energy_eV": {"r²SCAN": -1.1, "PBEsol": -1.08, "RPBE": -1.12}, "agreement": "The methods agree on the sign. In r²SCAN, PBEsol and RPBE the interface binds the guest. They span 0.04 eV, or 4% of the largest."}, "cohesion": {"method": "The cell is parted between its two materials by 13 Å of vacuum, with a dipole correction, and relaxed. The change in the work of separation is the guest's energy on the faces less that in its lowest form at the interface (Rice and Wang's measure), so a positive one strengthens it and a negative one embrittles it. This is ideal brittle parting, with no plasticity, and it matters only as far as the guest gathers there. r²SCAN relaxed 6 of the potential's forms on the faces. Some places that would also draw an added Mo atom out of the perfect crystal aren't counted for an added guest. The two materials stay joined at the cell's second interface.", "lab_check": "This sort missed its lab check, of the sign of a guest's effect on adhesion. With the guest in the lowest form that counted on either face, r²SCAN (in some cases r²SCAN+rVV10) had the right sign in 12 of 13 cases where it lowers a measured adhesion, and in 6 of 11 where it raises one (3 of 11 before we found values on oxides' faces unsound, and stopped counting them). With the guest kept on the wire's face those were 9 of 13 and 9 of 11. Most of the measurements are loose, and a bare face can be far more reactive than a real one.", "doubts": ["Some of these results are doubtful; see the notes after them."], "with_the_guest_on_the_face_of_the_wire": {"form": "in place of Mo, in the outermost plane of the face of Mo", "r²SCAN": {"site_without_the_guest": {"neighbours": "4 Mo at a mean 2.57 Å"}, "guest_off_that_site_A": 0.38, "guest_to_neighbours_A": {"Mo": [2.82, 2.84, 2.98, 2.99, 3.1, 3.11, 3.13, 3.27]}, "largest_move_of_the_host_A": 0.42, "guest_Bader_charge_e": -0.42, "change_in_work_function_eV": -0.01, "segregation_energy_eV": -2.42}, "change_in_work_of_separation_eV_per_guest": {"r²SCAN": -1.32, "PBEsol": -1.23, "RPBE": -1.3}, "at_this_coverage": {"r²SCAN": {"J_m2": -0.25, "percent_of_the_clean_work": -8.5}}, "agreement": "The methods agree on the sign. In r²SCAN, PBEsol and RPBE it lowers the work of separation of the interface. They span 0.09 eV, or 7% of the largest."}, "with_the_guest_on_the_face_of_the_other_material": {"form": "added, 2.6 Å beyond the outermost plane of the face of TiN", "r²SCAN": {"guest_to_neighbours_A": {"Ti": [2.67], "N": [3.34, 3.38, 3.42, 3.48]}, "largest_move_of_the_host_A": 0.19, "guest_Bader_charge_e": -0.42, "change_in_work_function_eV": 0.83, "segregation_energy_eV": -0.43}, "change_in_work_of_separation_eV_per_guest": {"r²SCAN": 0.67, "PBEsol": 1.01, "RPBE": 0.32}, "at_this_coverage": {"r²SCAN": {"J_m2": 0.13, "percent_of_the_clean_work": 4.3}}, "agreement": "The methods agree on the sign. In r²SCAN, PBEsol and RPBE it raises the work of this parting, which isn't the easiest. They span 0.69 eV, or 68% of the largest."}, "notes_on_the_results": {"doubts": ["So its faces are metastable, and the value of a guest that disturbs them is unsure by up to about 1.6 eV."]}}, "structure": {"about": "The lowest form at the interface, relaxed in r²SCAN, in Å, from the guest outwards. The interface is normal to z.", "cell": [[8.186, 0.0, 0.0], [1.819, 10.29, 0.0], [0.0, 0.0, 22.202]], "atoms": "Ag 0.00 0.00 0.00; N -0.19 -0.03 2.26; Mo -1.21 0.78 -2.26; Ti 1.83 -0.04 2.15; Mo 1.59 0.74 -2.22; Mo -0.25 -1.86 -2.17; Mo -1.98 -2.12 0.09; Ti -0.25 2.02 2.08; Ti -0.15 -2.09 2.23; Mo 2.14 2.20 -0.11; Mo 1.74 -2.54 0.04; Ti -2.24 -0.04 2.16; Mo -2.64 1.99 -0.05; N 1.80 2.02 2.09; N 1.87 -2.10 2.20; N -2.31 2.01 2.12; N -2.20 -2.08 2.25; Mo 3.78 -0.40 -0.02; Mo 2.53 -1.78 -2.23; Mo 0.72 3.39 -2.16; Mo -0.60 4.05 0.03; Mo -3.03 -1.83 -2.24; Mo -0.40 -4.22 0.07; Ti -0.20 -0.03 4.34; N 3.88 -0.04 2.17; Mo 0.68 -0.54 -4.41; Mo -2.03 3.34 -2.23; Mo -3.88 0.79 -2.22; N -0.31 4.06 2.19; N 1.85 -0.03 4.30; N -0.25 2.03 4.23; N -0.12 -4.17 2.23; Ti 3.83 2.02 2.10; N -0.16 -2.10 4.35; N -2.26 -0.03 4.28; Mo -0.24 2.04 -4.43; Ti 1.75 4.07 2.11; Mo -2.04 -0.52 -4.43; Mo 0.75 -4.36 -2.25; Ti 1.80 2.03 4.25; Ti 1.93 -4.15 2.18; Ti 1.88 -2.09 4.33; Ti -2.34 4.10 2.12; Ti -2.16 -4.15 2.21; Ti -4.26 -2.08 2.20; Ti -2.30 2.02 4.24; Mo 3.41 3.31 -2.22; Ti -2.20 -2.08 4.33; Mo -2.06 -4.37 -2.17; Mo 2.48 2.05 -4.44; Mo -3.97 -3.79 0.09; Mo -1.15 -3.10 -4.41; Mo 3.39 -0.53 -4.44; Mo 1.57 -3.10 -4.44; Mo -2.97 2.06 -4.45; Ti 3.88 -0.03 4.28; Ti -0.30 4.07 4.28; Mo 4.03 4.44 -0.01; N 3.80 4.10 2.18; Ti -0.12 -4.17 4.32; N 3.84 2.02 4.27; N 1.75 4.08 4.26; N 1.93 -4.15 4.34; N -4.20 -4.13 2.26; N -2.34 4.08 4.30; N -2.16 -4.15 4.35; N -4.25 -2.09 4.34; N -0.20 -0.03 6.46; Mo -1.14 4.62 -4.42; Mo 1.58 4.62 -4.44; Mo -3.86 -3.09 -4.45; Ti -0.25 2.03 6.42; Ti 1.86 -0.02 6.49; Mo -1.14 0.75 -6.66; Ti -2.26 -0.02 6.44; Ti -0.15 -2.08 6.51; Mo 1.56 0.76 -6.66; Mo -4.80 -4.42 -2.23; Mo -0.25 -1.81 -6.66; N 1.80 2.03 6.43; Ti 3.80 4.08 4.29; N 1.89 -2.09 6.51; N -2.30 2.03 6.43; N -2.21 -2.09 6.48; Ti -4.20 -4.15 4.34; Mo 2.49 -1.82 -6.66; Mo 0.67 3.33 -6.66; Mo -2.96 -1.82 -6.66; N 3.89 -0.03 6.47; N -0.29 4.08 6.43; N -0.11 -4.15 6.48; Mo -2.04 3.32 -6.67; Mo -3.86 0.75 -6.65; Mo 4.32 4.62 -4.46; Ti 3.84 2.03 6.47; Ti 1.76 4.07 6.44; Ti 1.94 -4.16 6.50; Mo 0.66 -4.39 -6.66; Ti -2.35 4.08 6.49; Ti -2.16 -4.15 6.52; Ti -4.26 -2.08 6.49; Mo 3.38 3.33 -6.65; Mo -2.05 -4.39 -6.66; N 3.80 4.08 6.47; Ti -0.19 0.03 8.57; N -0.25 2.03 8.44; N -2.24 -0.03 8.50; N -4.21 -4.15 6.51; N 1.82 0.03 8.66; N -0.17 -2.06 8.69; Mo 0.67 -0.56 -8.90; Ti 1.83 2.09 8.61; Ti 1.85 -2.12 8.67; Ti -2.18 -2.06 8.61; Ti -2.33 1.97 8.61; Mo -2.03 -0.54 -8.92; Mo -0.24 2.03 -8.95; Mo -4.79 -4.39 -6.65; Mo 2.48 2.00 -8.86; Ti -0.30 4.04 8.57; Mo 3.39 -0.51 -8.84; Mo 1.54 -3.10 -8.86; Mo -1.15 -3.11 -8.92; Ti 3.86 -0.08 8.71; Mo -2.96 2.07 -8.85; Ti -0.13 -4.17 8.61; N 1.75 4.09 8.50; N 3.85 2.03 8.62; N 1.93 -4.15 8.70; N -2.32 4.04 8.66; N -2.15 -4.17 8.69; N -4.24 -2.08 8.70; Mo -1.16 4.63 -8.90; Mo -3.85 -3.11 -8.86; Mo 1.55 4.61 -8.92; Ti 3.84 4.14 8.71; Ti -4.16 -4.11 8.67; Mo 4.31 4.58 -8.84; Mo -0.24 -1.89 10.90; Mo -1.18 0.75 -11.03; Mo 1.55 0.63 11.00; Mo 2.55 -1.82 -10.94; Mo 0.69 3.31 -11.03; Mo -3.05 -1.82 -11.02; Mo -3.83 0.82 -10.99; Mo -2.04 3.43 11.00; Mo 0.74 -4.41 -11.02; Mo -2.07 -4.34 10.90; Mo 3.34 3.24 -10.99; Mo -4.86 -4.41 -10.94"}, "run_times": ["relaxations with the learned potential PET-MAD, which propose the guest's sites, 3 runs (128 to 150 atoms): 97 to 204 s each on 16 vCPUs (AMD EPYC, Intel Xeon).", "r²SCAN relaxation, 15 runs (128 to 151 atoms): 151 to 1,168 s each on 8 vCPUs (AMD EPYC, Intel Xeon).", "r²SCAN single point, with a search for lower electronic states, in the DFT code, 2 runs (128 to 150 atoms): 35 to 75 s each on one H200.", "r²SCAN single point, with a search for lower electronic states, in the DFT code, 9 runs (128 to 151 atoms): 485 to 2,023 s each on 16 vCPUs (AMD EPYC, Intel Xeon).", "PBEsol stresses of the perfect crystal, for its lattice, in the DFT code (1 atoms): 5 s on 16 vCPUs (AMD EPYC).", "PBEsol single point, with a search for lower electronic states, in the DFT code, 3 runs (128 to 150 atoms): 269 to 799 s each on 16 vCPUs (AMD EPYC, Intel Xeon).", "RPBE stresses of the perfect crystal, for its lattice, in the DFT code (1 atoms): 4 s on 16 vCPUs (AMD EPYC).", "RPBE single point, with a search for lower electronic states, in the DFT code, 3 runs (128 to 150 atoms): 164 to 1,537 s each on 16 vCPUs (AMD EPYC, Intel Xeon).", "PBEsol single point, with a search for lower electronic states, in the DFT code, 2 runs (150 atoms): 24 to 35 s each on one H200.", "RPBE single point, with a search for lower electronic states, in the DFT code, 2 runs (150 atoms): 24 to 41 s each on one H200.", "r²SCAN relaxation (150 atoms): 21 s on one H200.", "r²SCAN relaxation, 5 runs (150 to 151 atoms): 428 to 1,413 s each on 16 vCPUs (AMD EPYC, Intel Xeon).", "r²SCAN relaxation, 3 runs (150 to 151 atoms): 32 to 39 s each on one H100.", "r²SCAN single point, with a search for lower electronic states, in the DFT code, 3 runs (150 to 151 atoms): 80 to 101 s each on one H100.", "PBEsol single point, with a search for lower electronic states, in the DFT code, 3 runs (150 to 151 atoms): 35 to 56 s each on one H100.", "RPBE single point, with a search for lower electronic states, in the DFT code, 3 runs (150 to 151 atoms): 40 to 63 s each on one H100."]}